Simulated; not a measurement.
{"formula": "RbSrTiBr6", "space_group": "Cc", "property": "relaxed structure and formation energy", "method": {"name": "r²SCAN+U+rVV10 (U = 1.4 eV on Ti)", "program": "dft", "known_error": "On oxides and halides with a U in our tests, it missed measured formation enthalpies by 0.03 eV per atom and volumes by 2% on average. Its competing phases and elements may have used any of our builds. Put on one zero, their energies agreed within 0.13 meV per atom in nine of ten, but about one magnetic run in fifty ended in another state."}, "notes": ["A learned potential took the relaxation's first steps, and DFT finished it. No distortion of lower symmetry was looked for, except any that an order of spins or orbitals brings, so the crystal may be unstable against one.", "The hull is built from a list of measured and predicted phases of these elements, in the same method. Most of those were relaxed by a learned potential and then loosely by DFT, which in a few left the potential's cell as it was.", "The energies of the metals with a U, and of O₂, F₂ and Cl₂, each have a shift that is fitted to measured formation enthalpies.", "A label such as Br1 counts that element's sites, in the structure's order.", "The formation energy is relative to bcc Rb, fcc Sr (ferromagnetic in r²SCAN+rVV10, unlike the real metal; the moments lower that metal by about 8 meV per Sr atom), Ti's fitted energy and solid Br₂.", "Our list of phases has no other structure of this formula, so none was compared.", "In our tests on five chlorides and bromides, the gap in r²SCAN with a U was up to 1.5 eV too narrow.", "r²SCAN+U+rVV10 can choose the wrong magnetic order, or give one to a crystal that really has none.", "A U can give moments to a compound with one d electron that really has none, as it does the metal SrVO₃, and VO₂, whose ions really pair.", "With a U, an order of the d orbitals can distort a crystal far more than it really does."], "caution": "Some of these results are doubtful; see the notes after them.", "values": {"formation_energy_eV_per_atom": -1.87, "energy_above_hull_meV_per_atom": 43, "band_gap_eV": 1.7, "gap_is_direct": true, "least_direct_gap_eV": 1.7, "density_g_per_cm3": 4.11, "volume_Å3_per_atom": 31.43, "magnetic_order": "ferromagnetic", "kind_of_order_is_decided_in_this_method": false, "net_moment_μB_per_formula_unit": 1.0, "dimensions_of_bonding": 3, "is_polar": true, "nearest_neighbours_Å": {"Ti–Br": 2.58, "Sr–Br": 3.09, "Rb–Br": 3.29}, "neighbours": {"Rb": "12 Br at 3.29 to 4.06 Å [distorted RbBr₁₂ cuboctahedron]", "Sr": "6 Br (1 at 3.09, 4 at 3.11 and 1 at 3.13 Å)", "Ti": "6 Br at 2.58 to 2.63 Å [TiBr₆ octahedron, angles 85 to 95°]", "Br1, Br2 and Br3": "1 Ti at 2.58 to 2.63 Å, 1 Sr at 3.11 to 3.13 Å and 2 Rb at 3.69 to 3.87 Å", "Br4, Br5 and Br6": "1 Ti at 2.58 to 2.61 Å, 1 Sr at 3.09 to 3.11 Å and 2 Rb (1 at 3.29 to 3.30 and 1 at 3.98 to 4.06 Å)"}, "lowest_mixture_of_other_formulas": [{"formula": "RbSr2Br5", "space_group": "P2_1/c", "share_of_atoms": 0.444, "formation_energy_eV_per_atom": -2.347, "structure_is_from": "the Materials Project"}, {"formula": "TiBr3", "space_group": "P-1", "share_of_atoms": 0.296, "formation_energy_eV_per_atom": -1.432, "structure_is_from": "the Materials Project"}, {"formula": "Rb3Ti2Br9", "space_group": "Cmc2_1", "share_of_atoms": 0.259, "formation_energy_eV_per_atom": -1.718, "structure_is_by_analogy": true}], "energy_above_that_mixture_meV_per_atom": 43}, "structure": {"cell": {"a": 7.247, "b": 12.765, "c": 12.229, "beta": 90.4}, "sites": [["Rb", "4a", 0, 0.0004, 0], ["Sr", "4a", 0.003, 0.3346, 0.3039], ["Ti", "4a", 0.004, 0.3326, 0.8573], ["Br", "4a", 0.086, 0.1648, 0.7431], ["Br", "4a", 0.2023, 0.4569, 0.7397], ["Br", "4a", 0.2061, 0.129, 0.2417], ["Br", "4a", 0.2728, 0.2774, 0.9835], ["Br", "4a", 0.2862, 0.2717, 0.4851], ["Br", "4a", 0.4521, 0.004, 0.482]], "relaxed_in": "r²SCAN+U+rVV10 (U = 1.4 eV on Ti)", "before_relaxation": {"source": "a calculated one from the Alexandria database", "space_group": "P-31c", "cell": {"a": 7.491, "c": 14.676}, "sites": [["Rb", "2b", 0, 0, 0], ["Sr", "2c", "1/3", "2/3", 0.25], ["Ti", "2d", "2/3", "1/3", 0.25], ["Br", "12i", 0.0452, 0.3905, 0.6451]]}}, "notes_on_the_results": {"notes": ["The crystal's relaxation moved far from the starting structure.", "The crystal's relaxation began in space group P-31c with 18 atoms in the primitive cell, and didn't keep that symmetry.", "Through its 6 Br, Sr shares edges with 3 Ti. Through its 6 Br, Ti shares edges with 3 Sr. That count leaves out Rb.", "The magnetic order is undecided, since the lowest states are too close to rank with confidence. The spins lie 7.2 Å or more apart and hardly couple, so they would be paramagnetic at all but the lowest temperatures.", "The gap depends on the order: in r²SCAN+U+rVV10 and on the same k-points, another state, with opposed spins and no net moment, has a gap that is 0.07 eV wider.", "Occupations of the d shells' natural orbitals, out of 1 for each spin, with U = 1.4 eV on Ti: Ti, majority 0.99, 0.29, 0.26, 0.10 × 2 and minority 0.24, 0.23, 0.09, 0.08, 0.06.", "The electrons with a U may settle in several states, and this is the lowest that a search found in this cell. The orbitals with a U have less symmetry than the starting structure, and the atoms were free to follow.", "The band gap is direct, at the zone-boundary point k = (0, 1, 0). Both edges of the gap belong to the majority spin. Here k is in the reciprocal axes of the conventional cell."]}, "run_times": {"relaxation_and_ground_state": ["The learned potential PET-MAD, first guess at the structure, which DFT may not use (18 atoms): 10 s on 4 vCPUs (AMD EPYC).", "r²SCAN+U+rVV10 single point (18 atoms, 18 k-points, spin-polarised): 99 s on 4 vCPUs (Intel Xeon).", "r²SCAN+U+rVV10 single point (36 atoms, 16 k-points, spin-polarised, light settings): 75 s on 16 vCPUs (Intel Xeon).", "r²SCAN+U+rVV10 search for the lowest filling of the orbitals, 3 runs (18 atoms, 4 k-points, spin-polarised, light settings): 36 s to 13 min each on 4 vCPUs (Intel Xeon), summing to 22 min.", "r²SCAN+U+rVV10 single point, 9 runs (18 atoms): from 21 s (12 k-points, light settings) to 1.9 min (18 k-points, spin-polarised) on 4 vCPUs (Intel Xeon), summing to 7.2 min.", "r²SCAN+U+rVV10 single point, 20 runs (spin-polarised): from 10 s (18 atoms, 18 k-points) to 3.4 min (72 atoms, 20 k-points) on 16 vCPUs (Intel Xeon), summing to 13 min.", "r²SCAN+U+rVV10 relaxation, 7 runs (18 atoms, spin-polarised): from 12 s (18 k-points, 2 steps) to 3.8 min (18 k-points, 17 steps) on 16 vCPUs (Intel Xeon), summing to 7.8 min.", "r²SCAN+U+rVV10 single point with band energies, 2 runs (18 atoms, 80 k-points, spin-polarised): 37 s (bands at 5 k-points) and 1.7 min (bands at 45 k-points) on 16 vCPUs (Intel Xeon).", "Together these used 8.6 vCPU-hours."]}}